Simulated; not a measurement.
{"formula": "Li4Ce3Ge4", "space_group": "Immm", "property": "relaxed structure and formation energy", "method": {"name": "r²SCAN", "program": "dft", "known_error": "On alloys and other crystals with few anions or none in our tests, it missed measured formation enthalpies by 0.05 eV per atom and volumes by 1.5% on average."}, "notes": ["A learned potential took the relaxation's first steps, and DFT finished it. No distortion of lower symmetry was looked for, except any that an order of spins or orbitals brings, so the crystal may be unstable against one.", "The hull is built from a list of measured and predicted phases of these elements, in the same method. Most of those were relaxed by a learned potential and then loosely by DFT, which in a few left the potential's cell as it was.", "The states at the Fermi level are averaged over about 0.1 eV.", "A label such as Ce1 counts that element's sites, in the structure's order.", "The formation energy is relative to bcc Li, fcc Ce and diamond Ge.", "Our list of phases has no other structure of this formula, so none was compared.", "r²SCAN leaves the 4f electron of trivalent Ce at the Fermi level, which can make an insulator a metal. A partly filled 4f shell has several states in r²SCAN, and a calculation can end in one that is up to 0.1 eV per atom above the lowest.", "r²SCAN can give a metal moments that are too large, or that the real one lacks, and can choose the wrong order.", "The moment on Ce is the spin alone, without the orbital moment, which opposes the spin and is usually larger."], "caution": "Some of these results are doubtful; see the notes after them.", "values": {"formation_energy_eV_per_atom": -0.716, "energy_above_hull_meV_per_atom": 0, "cohesive_energy_eV_per_atom": 3.78, "band_gap_eV": 0.0, "states_at_fermi_level_per_eV_per_atom": 0.56, "unenhanced_sommerfeld_coefficient_mJ_per_K2_per_mol_of_atoms": 1.32, "density_g_per_cm3": 5.44, "volume_Å3_per_atom": 20.49, "magnetic_order": "antiferromagnetic", "kind_of_order_is_decided_in_this_method": false, "net_moment_μB_per_formula_unit": 0.0, "dimensions_of_bonding": 3, "is_polar": false, "nearest_neighbours_Å": {"Ge–Ge": 2.52, "Li–Li": 2.61, "Li–Ge": 2.66, "Ce–Ge": 3.12, "Li–Ce": 3.13}, "neighbours": {"Li": "1 Li at 2.61 Å, 4 Ge (3 at 2.66 and 1 at 2.73 Å) and 3 Ce (2 at 3.13 and 1 at 3.17 Å)", "Ce1": "6 Ge (4 at 3.12 and 2 at 3.13 Å), 8 Li at 3.60 Å and 4 Ce at 3.95 Å", "Ce2": "6 Li (4 at 3.13 and 2 at 3.17 Å), 8 Ge (2 at 3.18, 4 at 3.22 and 2 at 3.63 Å) and 3 Ce (1 at 3.91 and 2 at 3.95 Å)", "Ge1": "1 Ge at 2.52 Å, 2 Li at 2.66 Å and 6 Ce (2 at 3.12 and 4 at 3.22 Å)", "Ge2": "6 Li (4 at 2.66 and 2 at 2.73 Å) and 5 Ce (1 at 3.13, 2 at 3.18 and 2 at 3.63 Å)"}, "lowest_mixture_of_other_formulas": [{"formula": "Li8Ce7Ge10", "space_group": "Cmmm", "share_of_atoms": 0.61, "formation_energy_eV_per_atom": -0.728, "structure_is_from": "the Materials Project"}, {"formula": "LiCeGe", "space_group": "P-62m", "share_of_atoms": 0.306, "formation_energy_eV_per_atom": -0.726, "structure_is_by_analogy": true}, {"formula": "Li15Ge4", "space_group": "I-43d", "share_of_atoms": 0.084, "formation_energy_eV_per_atom": -0.357, "structure_is_from": "the Materials Project"}], "energy_above_that_mixture_meV_per_atom": -19}, "measured": ["Measured at 200 K: a = 4.463 Å, b = 6.871 Å and c = 14.823 Å (Guo et al., Inorganic Chemistry, 2012; COD 4328547). The relaxed volume is 0.8% smaller. In the measured cell, the relaxed fractional coordinates put every atom within 0.02 Å of its measured place.", "Measured: volume 20.66 Å³/atom (200 K, diffraction)."], "structure": {"cell": {"a": 4.458, "b": 6.872, "c": 14.715}, "sites": [["Li", "8l", 0, 0.3102, 0.3291], ["Ce", "2a", 0, 0, 0], ["Ce", "4j", 0.5, 0, 0.3672], ["Ge", "4h", 0, 0.1831, 0.5], ["Ge", "4i", 0, 0, 0.213]], "relaxed_in": "r²SCAN", "before_relaxation": {"source": "a measured one from the Crystallography Open Database", "space_group": "Immm", "cell": {"a": 4.463, "b": 6.871, "c": 14.823}, "sites": [["Li", "8l", 0, 0.3109, 0.3298], ["Ce", "2a", 0, 0, 0], ["Ce", "4j", 0.5, 0, 0.368], ["Ge", "4h", 0, 0.1835, 0.5], ["Ge", "4i", 0, 0, 0.2132]]}}, "notes_on_the_results": {"notes": ["The relaxed crystal is itself among the listed phases, one from the Materials Project, and the Materials Project or the COD lists a sample in its space group.", "The magnetic order is undecided, since the lowest states are too close to rank with confidence.", "The magnetic order is in doubt, since the runs that ranked the orders may have filled the orbitals differently.", "In its magnetic order, a distortion shifts atoms by up to 0.02 Å, which is averaged out in the structure that is given."]}, "run_times": {"relaxation_and_ground_state": ["r²SCAN single point, 5 runs (11 atoms): from 43 s (192 k-points, light settings) to 9.2 min (192 k-points, spin-polarised, light settings) on 4 vCPUs (AMD EPYC), summing to 16 min.", "r²SCAN single point, 17 runs (spin-polarised): from 31 s (11 atoms, 240 k-points, light settings) to 14 min (22 atoms, 120 k-points, light settings) on 16 vCPUs, summing to 62 min.", "r²SCAN single point (22 atoms, 216 k-points, spin-polarised): 15 min on 32 vCPUs (AMD EPYC).", "r²SCAN relaxation, 5 runs (spin-polarised): from 1.8 min (11 atoms, 200 k-points, 4 steps) to 14 min (11 atoms, 432 k-points, 5 steps) on 16 vCPUs, summing to 36 min.", "r²SCAN relaxation, 3 runs (22 atoms, spin-polarised): from 25 min (108 k-points, 6 steps) to 86 min (216 k-points, 4 steps) on 32 vCPUs, summing to 2.4 h.", "r²SCAN relaxation, with its SCF unconverged, 3 runs (22 atoms, spin-polarised): from 3.5 min (108 k-points) to 10 min (216 k-points) on 16 vCPUs (AMD EPYC), summing to 20 min.", "r²SCAN single point, with its SCF unconverged (22 atoms, 216 k-points, spin-polarised): 5.5 min on 16 vCPUs (AMD EPYC).", "r²SCAN single point with band energies, with its SCF unconverged (22 atoms, 216 k-points, bands at 260 k-points, spin-polarised): 11 min on 16 vCPUs (AMD EPYC).", "r²SCAN single point with band energies (22 atoms, 216 k-points, bands at 260 k-points, spin-polarised): 39 min on 32 vCPUs (AMD EPYC).", "Together these used 141 vCPU-hours."]}}